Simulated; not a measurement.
{"formula": "PdN2F3", "space_group": "C2/m", "property": "magnetic ground state among collinear orders", "method": {"name": "r²SCAN+rVV10", "program": "dft", "known_error": "On insulators without a U in our tests, it told rightly whether a magnet has a net moment or is an antiferromagnet in 124 of 135, missed measured ordered moments by 0.4 μB on average, and gave an order to 9 of 22 that really have none. Its competing phases and elements may have used any of our builds. Put on one zero, their energies agreed within 0.13 meV per atom in nine of ten, but about one magnetic run in fifty ended in another state."}, "notes": ["The moments are spins alone, and a site's is that within a sphere whose radius is about 0.4 of its atom's shortest bond.", "A label such as F1 counts that element's sites, in the structure's order.", "Without a U, the gap in r²SCAN+rVV10 of a compound with moments on an open d shell can be several times too narrow."], "caution": "Some of these results are doubtful; see the notes after them.", "structure": {"cell": {"a": 11.88, "b": 4.107, "c": 7.841, "beta": 115.25}, "sites": [["Pd", "4i", 0.114, 0, 0.1948], ["N", "4i", 0.306, 0, 0.2814], ["N", "4i", 0.4047, 0, 0.3118], ["F", "4i", 0.08, 0, 0.9237], ["F", "4i", 0.1328, 0, 0.4442], ["F", "4i", 0.3858, 0, 0.8142]], "relaxed_in": "r²SCAN+rVV10", "starting_structure": "a calculated one from the Alexandria database"}, "values": {"magnetic_order": "antiferromagnetic", "kind_of_order_is_decided_in_this_method": true, "net_moment_μB_per_formula_unit": 0.0, "site_moments_μB": {"Pd": [0.46, -0.46], "F1": [0.05, -0.05]}, "list_of_orders": [{"order": "the ground state's order (spins opposed in none of the Pd–Pd pairs at 3.06 Å, all at 4.17 Å, half at 4.99 Å, half at 5.58 Å and all at 6.29 Å)", "energy_meV_per_magnetic_atom": -66}, {"order": "spins opposed in none of the Pd–Pd pairs at 3.06 Å, all at 4.17 Å, half at 4.99 Å, half at 5.58 Å and none at 6.29 Å", "energy_meV_per_magnetic_atom": -66}, {"order": "spins opposed in all of the Pd–Pd pairs at 3.06 Å, all at 4.17 Å, half at 4.99 Å, half at 5.58 Å and all at 6.29 Å", "energy_meV_per_magnetic_atom": -65}, {"order": "spins opposed in all of the Pd–Pd pairs at 3.06 Å, all at 4.17 Å, half at 4.99 Å, half at 5.58 Å and none at 6.29 Å", "energy_meV_per_magnetic_atom": -65}, {"order": "no moments", "energy_meV_per_magnetic_atom": 0}]}, "ground_state": {"method": "r²SCAN+rVV10", "program": "dft", "energy_above_hull_meV_per_atom": 111}, "notes_on_the_results": {"notes": ["By their coarse meshes of k-points, the list's energies can be several meV off.", "The crystal's relaxation began in space group P-1 with 12 atoms in the primitive cell, and ended within 0.03 Å of the higher symmetry of space group C2/m.", "Spins are parallel out to 3.10 Å, and opposed in all of the Pd–Pd pairs at 4.11 Å and in half at 4.94 Å. The spins form alternating (1 1 −1) layers, 3.6 Å apart. The pairs that F bridges at over 140° are Pd–F–Pd at 4.11 Å (176°), all opposed.", "This is the lowest state found from 15 collinear starts. The list's distances and energies, per Pd, are from rougher runs with fewer k-points, on the structure relaxed from parallel spins. With the two compared states relaxed and with the full k-points, this state lies 65 meV per Pd below the state without moments. The list leaves out further states, from −22 up. In the list, the state at 0 is a metal."]}}